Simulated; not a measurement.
{"formula": "ScMg4Rh5", "space_group": "P4/mmm", "property": "optical response and colour of a metal", "method": {"name": "r²SCAN", "program": "dft", "known_error": "In our tests on 21 metals, its reflectance near 633 nm missed the measured one by 4 percentage points in the median, but by 19 to 28 in copper, TiN and AuAl₂, and in an earlier test by 38 in VN."}, "notes": ["The spectrum is that of independent particles, without local fields or spin–orbit coupling. The free electrons' damping isn't calculated, but taken as 0.1 eV. The transitions between bands are smeared by 0.1 eV, and their lifetimes, which would smooth peaks and dips, are left out.", "A reflectance is a flat surface's at normal incidence, and the colour is that of its mirror reflection in daylight. They and ε are means over polarisations. The film is free-standing and has that mean ε, and the sunlight is AM1.5G. The sphere is far smaller than the wavelength, and a value for a range is a mean over photon energy.", "The lowest plasmon is taken as the first energy at which ε₁ rises through zero with an ε₂ under 2, or under 5 if that zero is sharp. The strongest peak of energy loss can lie far higher. Over 8 eV ε₁ often grazes zero, so the plasmon can be many eV wide, and another zero could have counted. Its energy hasn't been tested against measurement."], "values": {"unscreened_plasma_energy_of_free_electrons_eV": 6.13, "least_unscreened_plasma_energy_over_polarisations_eV": 5.52, "polarisation_of_plasmon_and_onset": "across c", "lowest_plasmon_eV": 14.43, "interband_onset_eV": null, "reflectance_percent": {"450 nm": 49, "550 nm": 54, "633 nm": 56, "650 nm": 56}, "permittivity_at_633_nm": {"ε1": -4.9, "ε2": 13}, "interband_ε2": {"0.5 eV": 52, "0.75 eV": 30, "1 eV": 17, "1.25 eV": 9.9, "1.5 eV": 10, "2 eV": 13, "3 eV": 8.2, "5 eV": 8.3}, "plasmonic_quality_−ε1/ε2_at_633_nm": 0.37, "colour_CIELAB": {"L*": 78, "a*": 1, "b*": 5, "C*": 5}, "sunlight_absorbed_by_an_opaque_piece_percent": 34, "daylight_through_a_10_nm_film_percent": 34, "width_of_hyperbolic_range_eV": 0.0, "absorption_of_a_small_sphere_in_water_um2_per_um3": {"400 to 700 nm": 25, "700 to 1350 nm": 6.5}, "mean_interband_ε2_from_800_to_2500_nm": 21}, "structure": {"cell": {"a": 3.129, "c": 15.434}, "sites": [["Sc", "1a", 0, 0, 0], ["Mg", "2g", 0, 0, 0.2052], ["Mg", "2g", 0, 0, 0.4012], ["Rh", "1d", 0.5, 0.5, 0.5], ["Rh", "2h", 0.5, 0.5, 0.1021], ["Rh", "2h", 0.5, 0.5, 0.3015]], "relaxed_in": "r²SCAN", "starting_structure": "a calculated one from the Alexandria database"}, "ground_state": {"method": "r²SCAN", "program": "dft", "energy_above_hull_meV_per_atom": 16, "magnetic_order": "none"}, "notes_on_the_results": {"notes": ["The free electrons' plasma energy is 6.13 eV (6.4 across c and 5.5 along c). The plasmon is given for light polarised across c, where the crystal conducts best. That polarisation's ε₁ first rises through zero at 3.54 eV, but with an ε₂ of 7.7 that is too damped to count as a plasmon. The lowest zero that is sharp, or has little loss, is the plasmon at 14.43 eV.", "Up to 8 eV, the mean ε₂ of the transitions between bands has a local peak of 13 at 1.9 eV. For light polarised across c, the ε₂ of the transitions between bands is already over 1 at 0.3 eV, the lowest energy that is looked at, so no onset is given. A clear window, in which it stays under 1 just above the plasmon, is looked for only where the plasmon lies under 5 eV.", "The absorption of a small sphere of it in water has no strong, clear peak between 0.5 and 5 eV, but rises to 59 μm² per μm³ by 5 eV. The sphere's plasmon needs ε₁ near −3.5 and a small ε₂.", "From 3.54 eV to 4.12 eV, ε₁ is negative for one polarisation and positive for another, and that is the widest of several such stretches. But to count as hyperbolic it has to be larger in size than ε₂ in both, and no such range is 0.05 eV wide. Within that stretch it comes nearest at 3.88 eV, where ε is 0.63 + 8.0i across c and −0.87 + 7.2i along c."]}, "run_times": {"this_property": ["r²SCAN single point with independent-particle optics (10 atoms, 392 k-points, 147 bands, k·p interpolation between the k-points): 1.7 min on 4 vCPUs (AMD EPYC)."]}}